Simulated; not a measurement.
{"formula": "V2MoMn", "space_group": "Fm-3m", "property": "relaxed structure and formation energy", "method": {"name": "r²SCAN", "program": "dft", "known_error": "On magnetic metals in our tests, it missed measured formation enthalpies by 0.08 eV per atom and volumes by 2% on average. Its competing phases and elements may have used any of our builds. Put on one zero, their energies agreed within 0.13 meV per atom in nine of ten, but about one magnetic run in fifty ended in another state."}, "notes": ["A learned potential took the relaxation's first steps, and DFT finished it. No distortion of lower symmetry was looked for, except any that an order of spins or orbitals brings, so the crystal may be unstable against one.", "The hull is built from a list of measured and predicted phases of these elements, in the same method. Most of those were relaxed by a learned potential and then loosely by DFT, which in a few left the potential's cell as it was.", "In our tests the cohesive energies of 22 transition metals missed by 0.4 eV per atom on average, and a compound carries its elements' errors in proportion.", "The states at the Fermi level are averaged over about 0.1 eV.", "The formation energy is relative to bcc V, bcc Mo and antiferromagnetic δ-Mn (lower in r²SCAN than its usual form).", "Our list of phases has no other structure of this formula, so none was compared.", "r²SCAN can give a metal moments that are too large, or that the real one lacks, and can choose the wrong order."], "structure": {"cell": {"a": 6.025}, "sites": [["V", "8c", 0.25, 0.25, 0.25], ["Mo", "4a", 0, 0, 0], ["Mn", "4b", 0.5, 0.5, 0.5]], "relaxed_in": "r²SCAN", "before_relaxation": {"source": "a calculated one from the Alexandria database", "space_group": "Fm-3m", "cell": {"a": 5.959}, "sites": [["V", "8c", 0.25, 0.25, 0.25], ["Mo", "4a", 0, 0, 0], ["Mn", "4b", 0.5, 0.5, 0.5]]}}, "values": {"formation_energy_eV_per_atom": -0.15, "energy_above_hull_meV_per_atom": 27, "cohesive_energy_eV_per_atom": 4.7, "band_gap_eV": 0.0, "states_at_fermi_level_per_eV_per_atom": 0.48, "unenhanced_sommerfeld_coefficient_mJ_per_K2_per_mol_of_atoms": 1.12, "density_g_per_cm3": 7.68, "volume_Å3_per_atom": 13.67, "magnetic_order": "ferrimagnetic", "kind_of_order_is_decided_in_this_method": true, "net_moment_μB_per_formula_unit": 0.46, "dimensions_of_bonding": 3, "is_polar": false, "nearest_neighbours_Å": {"V–Mn": 2.61, "V–Mo": 2.61}, "neighbours": {"V": "4 Mn at 2.61 Å, 4 Mo at 2.61 Å and 6 V at 3.01 Å", "Mo": "8 V at 2.61 Å and 6 Mn at 3.01 Å", "Mn": "8 V at 2.61 Å and 6 Mo at 3.01 Å"}, "lowest_mixture_of_other_formulas": [{"formula": "VMn", "space_group": "Pm-3m", "share_of_atoms": 0.5, "formation_energy_eV_per_atom": -0.224, "structure_is_from": "the Materials Project"}, {"formula": "VMo", "space_group": "Pm-3m", "share_of_atoms": 0.5, "formation_energy_eV_per_atom": -0.13, "structure_is_from": "OQMD"}], "energy_above_that_mixture_meV_per_atom": 27}, "notes_on_the_results": {"notes": ["The relaxed crystal is itself among the listed phases, one built by analogy with a form of V₂CrMn."]}, "run_times": {"relaxation_and_ground_state": ["The learned potential PET-OMat, first guess at the structure, which DFT may not use (4 atoms): 10 s on 4 vCPUs (AMD EPYC).", "r²SCAN single point, 3 runs (4 atoms, spin-polarised): from 7 s (6×6×6 k-mesh) to 52 s (1,024 k-points, light settings) on 4 vCPUs (AMD EPYC), summing to 1.7 min.", "r²SCAN relaxation (4 atoms, 9×9×9 k-mesh, spin-polarised, 5 steps): 10 s on 4 vCPUs (AMD EPYC).", "r²SCAN relaxation, 2 runs (spin-polarised): 11 s (4 atoms, 16×16×16 k-mesh, 4 steps) and 20 s (8 atoms, 392 k-points, 8 steps) on 16 vCPUs.", "r²SCAN single point, 15 runs: from 4 s (4 atoms, 9×9×9 k-mesh, light settings) to 41 s (8 atoms, 864 k-points, spin-polarised) on 4 vCPUs (AMD EPYC), summing to 3.3 min.", "r²SCAN single point with band energies (4 atoms, 16×16×16 k-mesh, bands at 145 k-points, spin-polarised): 14 s on 4 vCPUs (AMD EPYC).", "Together these used 31 vCPU-minutes."]}}